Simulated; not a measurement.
{"formula": "Ba4S", "space_group": "Pm-3m", "property": "magnetic ground state among collinear orders", "method": {"name": "r²SCAN+rVV10", "program": "dft", "known_error": "On metals with no moment on V to Ni or in an f shell in our tests, it told rightly whether a magnet has a net moment or is an antiferromagnet in 4 of 7, gave moments to 7 of 18 that have no magnetic order, and made weak magnets' moments several times too large. Its competing phases and elements may have used any of our builds. Put on one zero, their energies agreed within 0.13 meV per atom in nine of ten, but about one magnetic run in fifty ended in another state."}, "notes": ["The moments are spins alone, and a site's is that within a sphere whose radius is about 0.4 of its atom's shortest bond.", "A label such as Ba1 counts that element's sites, in the structure's order."], "caution": "Some of these results are doubtful; see the notes after them.", "structure": {"cell": {"a": 6.363}, "sites": [["Ba", "1a", 0, 0, 0], ["Ba", "3c", 0, 0.5, 0.5], ["S", "1b", 0.5, 0.5, 0.5]], "relaxed_in": "r²SCAN+rVV10", "starting_structure": "a calculated one from the Alexandria database"}, "values": {"magnetic_order": "antiferromagnetic", "kind_of_order_is_decided_in_this_method": true, "net_moment_μB_per_formula_unit": 0.0, "site_moments_μB": {"Ba1": [0.34, -0.34]}}, "ground_state": {"method": "r²SCAN+rVV10", "program": "dft", "energy_above_hull_meV_per_atom": 105}, "notes_on_the_results": {"notes": ["By their coarse meshes of k-points, the list's energies can be several meV off.", "Spins are opposed in all of the Ba1–Ba1 pairs at 6.36 Å and in none at 9.00 Å. The spins form alternating (111) layers, 3.7 Å apart. Only some starts reach its moments, and DFT often gives such a metal moments that the real one lacks, so this one's may not be real.", "This is the lowest state found from five collinear starts. The list's distances and energies, per magnetic atom, are from rougher runs with fewer k-points, on the structure relaxed from parallel spins. With the full k-points, and relaxed only where that promised a gain, this state lies 51 meV per magnetic atom below parallel spins. Relaxing this order promised next to no gain, so its structure is the one to which the parallel start relaxed. The atoms that count as magnetic here are 1/4 of the Ba."]}}